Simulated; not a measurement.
{"formula": "Ti3Mn2Ir", "space_group": "P4/mmm", "property": "relaxed structure and formation energy", "method": {"name": "r²SCAN", "program": "dft", "known_error": "On magnetic metals in our tests, it missed measured formation enthalpies by 0.08 eV per atom and volumes by 2% on average. Its competing phases and elements may have used any of our builds. Put on one zero, their energies agreed within 0.13 meV per atom in nine of ten, but about one magnetic run in fifty ended in another state."}, "notes": ["A learned potential took the relaxation's first steps, and DFT finished it. No distortion of lower symmetry was looked for, except any that an order of spins or orbitals brings, so the crystal may be unstable against one.", "The values with spin–orbit coupling rest on a further run, with no atom moved and the spins started along c. All the others leave it out.", "The hull is built from a list of measured and predicted phases of these elements, in the same method. Most of those were relaxed by a learned potential and then loosely by DFT, which in a few left the potential's cell as it was.", "In our tests the cohesive energies of 22 transition metals missed by 0.4 eV per atom on average, and a compound carries its elements' errors in proportion.", "The states at the Fermi level are averaged over about 0.1 eV.", "A label such as Ti1 counts that element's sites, in the structure's order.", "The formation energy is relative to ω-Ti (lower in r²SCAN than its usual form), antiferromagnetic δ-Mn (lower in r²SCAN than its usual form) and fcc Ir.", "Our list of phases has no other structure of this formula, so none was compared.", "r²SCAN can give a metal moments that are too large, or that the real one lacks, and can choose the wrong order."], "values": {"formation_energy_eV_per_atom": -0.473, "energy_above_hull_meV_per_atom": 25, "cohesive_energy_eV_per_atom": 5.08, "band_gap_eV": 0.0, "states_at_fermi_level_per_eV_per_atom": 0.44, "unenhanced_sommerfeld_coefficient_mJ_per_K2_per_mol_of_atoms": 1.05, "density_g_per_cm3": 9.0, "volume_Å3_per_atom": 13.71, "magnetic_order": "ferrimagnetic", "kind_of_order_is_decided_in_this_method": true, "net_moment_μB_per_formula_unit": 0.69, "formation_energy_with_spin_orbit_eV_per_atom": -0.472, "band_gap_with_spin_orbit_eV": 0.0, "states_at_fermi_level_with_spin_orbit_per_eV_per_atom": 0.45, "dimensions_of_bonding": 3, "is_polar": false, "nearest_neighbours_Å": {"Ti–Mn": 2.55, "Ti–Ir": 2.68}, "neighbours": {"Ti1": "8 Mn at 2.60 Å and 6 Ti (2 at 2.92 and 4 at 3.01 Å)", "Ti2": "4 Mn at 2.55 Å, 4 Ir at 2.68 Å and 6 Ti (1 at 2.92, 4 at 3.01 and 1 at 3.26 Å)", "Mn": "8 Ti (4 at 2.55 and 4 at 2.60 Å), 5 Mn at 3.01 Å and 1 Ir at 3.04 Å", "Ir": "8 Ti at 2.68 Å, 4 Ir at 3.01 Å and 2 Mn at 3.04 Å"}, "lowest_mixture_of_other_formulas": [{"formula": "Ti6Mn5Ir", "space_group": "Immm", "share_of_atoms": 0.5, "formation_energy_eV_per_atom": -0.314, "structure_is_from": "Alexandria"}, {"formula": "Ti2MnIr", "space_group": "Fm-3m", "share_of_atoms": 0.5, "formation_energy_eV_per_atom": -0.682, "structure_is_from": "the Materials Project"}], "energy_above_that_mixture_meV_per_atom": 25}, "structure": {"cell": {"a": 3.008, "c": 9.093}, "sites": [["Ti", "1a", 0, 0, 0], ["Ti", "2g", 0, 0, 0.3208], ["Mn", "2h", 0.5, 0.5, 0.1653], ["Ir", "1d", 0.5, 0.5, 0.5]], "relaxed_in": "r²SCAN", "before_relaxation": {"source": "a calculated one from the Alexandria database", "space_group": "P4/mmm", "cell": {"a": 3.008, "c": 9.126}, "sites": [["Ti", "1a", 0, 0, 0], ["Ti", "2g", 0, 0, 0.3189], ["Mn", "2h", 0.5, 0.5, 0.1649], ["Ir", "1d", 0.5, 0.5, 0.5]]}}, "run_times": {"relaxation_and_ground_state": ["The learned potential PET-OMat, first guess at the structure, which DFT may not use (6 atoms): 7 s on 4 vCPUs (AMD EPYC).", "r²SCAN single point, 7 runs (spin-polarised): from 12 s (6 atoms, 128 k-points) to 1.9 min (12 atoms, 256 k-points, light settings) on 4 vCPUs (AMD EPYC), summing to 6.3 min.", "r²SCAN single point, 4 runs (12 atoms, spin-polarised, light settings): from 26 s (294 k-points) to 2.1 min (400 k-points) on 16 vCPUs (AMD EPYC), summing to 4.9 min.", "r²SCAN relaxation, 4 runs (spin-polarised): from 9 s (6 atoms, 486 k-points, 5 steps) to 21 s (12 atoms, 512 k-points, 4 steps) on 16 vCPUs (AMD EPYC), summing to 56 s.", "r²SCAN single point, 16 runs: from 6 s (6 atoms, 486 k-points, light settings) to 54 s (12 atoms, 324 k-points, spin-polarised, light settings) on 4 vCPUs (AMD EPYC), summing to 4.8 min.", "r²SCAN single point, 3 runs (12 atoms, spin-polarised): from 17 s (512 k-points) to 28 s (400 k-points, light settings) on 16 vCPUs (AMD EPYC), summing to 73 s.", "r²SCAN single point with band energies (6 atoms, 1,024 k-points, bands at 247 k-points, spin-polarised): 14 s on 16 vCPUs (AMD EPYC).", "r²SCAN single point with density of states (6 atoms, 288 k-points, 2,304-point k-mesh for the density of states, spin-polarised): 22 s on 4 vCPUs (AMD EPYC).", "r²SCAN+SOC single point with density of states (6 atoms, 288 k-points, 2,304-point k-mesh for the density of states): 20 s on 16 vCPUs (AMD EPYC).", "Together these used 2.8 vCPU-hours."]}}